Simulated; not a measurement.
{"formula": "Al8SbAs7", "space_group": "F-43m", "property": "a dopant's or impurity's charge states, levels and formation energy", "of": {"defect": "K on Al's site", "site": ["Al", "16e", 0.6246, 0.6246, 0.6246]}, "series": ["Guests on Al's site in Al8SbAs7 (F-43m)", "K on Al's site in different crystals"], "results": {"r²SCAN": {"method": {"name": "r²SCAN supercell at one k-point, searched from several starting structures in PBEsol, corrected for its size, and set against HSE06's band edges, with the energies of the states that are stable or nearly so from a larger supercell of 128 atoms at four k-points", "program": "VASP 6.6.1 for the supercells and the alignment of the band edges, and our DFT code for the host's permittivities, gap in HSE06 and competing phases, with our own scripts for the search, the relaxations and the size correction", "known_error": "As it's run here, against 16 measured levels of s and p elements on a site (12 in Si or Ge), this method was 0.09 eV off on average, or 7% of the gap (34% at worst), where guessing mid-gap is 31% off. That passed our mark. It gave no value for 2 more. The tests of the method as it's run here weren't blind: the calculation, and our rules for which values count, were refined after results on those cases had been seen, though nothing was fitted to them. Localised holes have come out as much as 0.8 eV too deep, which for Zn in Ga₂O₃ was 108% of the measured depth. Formation energies were checked only for 8 interstitial 3d metals in Si, and were 0.43 eV (16%) from measured ones on average, and mostly too low.", "formation_energies": "They are VASP's, all raised by 0.03 eV, which is our DFT code's difference from it on single points at a charge of −2, each with its own elements. That is because VASP's PAW files here are lighter."}, "values": {"host_band_gap_in_HSE06_eV": 1.65, "stable_charges": [0, -1, -2], "further_charges_may_be_stable": true, "transition_levels": [{"charges": "0/-1", "above_valence_band_eV": null, "below_conduction_band_eV": null}, {"charges": "-1/-2", "rests_on": "the carrier's orbital in the distorted cell without it, which avoids self-interaction", "above_valence_band_eV": 1.32, "below_conduction_band_eV": 0.33, "kind": "hole localised at the defect"}], "formation_energy_with_fermi_level_at_valence_band_top_eV": {"0": 4.32, "-1": 4.64, "-2": 5.96}, "formation_energy_with_fermi_level_in_mid_gap_eV": 3.81, "growth_for_these_energies": {"favours_the_defect": "most", "chemical_potentials_from_elements_at_0_K_eV": {"K": -1.19, "Al": -0.47}, "in_equilibrium_with": ["the phases into which the crystal would decompose, in its place", "solid AlSb from the Materials Project", "solid KAlSb₄ from the Materials Project", "solid K₂Al₂Sb₃ from the Materials Project"]}, "unpaired_electrons": {"0": 2, "-1": 1, "-2": 0}, "capture_of_a_carrier": {"charge_before": -1, "captures": "electron", "zero_phonon_line_eV": 0.33, "relaxation_energy_eV": 0.2, "mean_phonon_energy_meV": 34, "huang_rhys_factor": 5.9, "classical_barrier_to_nonradiative_capture_eV": 0.02, "emission_peak_if_radiative_eV": null, "emission_width_at_300_K_eV": null}}, "bader_charges": {"method": "Bader's partition of r²SCAN's density in our DFT code, on VASP's structures and spins, in units of e. They are usually much smaller than formal charges.", "by_the_cell's_charge": {"0": {"guest": 0.74, "atom_that_it_replaces": 2.09, "nearest_neighbours": [{"element": "As", "count": 4, "mean_charge": -1.83, "in_the_perfect_crystal": -2.09}]}, "−2": {"guest": 0.73, "atom_that_it_replaces": 2.09, "nearest_neighbours": [{"element": "As", "count": 4, "mean_charge": -2.04, "in_the_perfect_crystal": -2.09}]}}}, "second_code": {"method": "Our DFT code repeated the stable states in r²SCAN as single points on VASP's structures and spins, with its own PAW files and its own energies of the elements. It then searched each for a lower electronic state, with the spin free and the atoms held. The structures, the band edges, any change in a larger supercell and any hydrogen-like estimate are taken from the first calculation, so those aren't checked. For a localised carrier only the closed shell at its structure was repeated, since its energy is taken from that.", "levels_above_valence_band": {"(−1/−2)": {"VASP_eV": 1.32, "dft_eV": 1.32, "difference_as_percent_of_the_gap": -0.2}}, "formation_energy_from_the_elements_in_mid_gap": {"VASP_eV": 3.06, "dft_eV": 3.09, "difference_as_percent": 0.8}, "search_by_charge": {"0": "It found no state more than 0.05 eV lower.", "−2": "It found no state more than 0.05 eV lower."}}}, "HSE06": {"method": {"name": "HSE06 supercell at one k-point, with the atoms relaxed from where r²SCAN left them after a search in PBEsol, and corrected for its size, with r²SCAN's changes of energy in a larger supercell of 128 atoms at four k-points", "program": "Our DFT code, after the semilocal runs in VASP 6.6.1, with our own scripts for the search, the relaxations and the size correction", "known_error": "As it's run here, against 18 measured levels of s and p elements on a site (13 in Si or Ge), this method was 0.08 eV off on average, or 9% of the gap (36% at worst), and mostly too high, where guessing mid-gap is 32% off. That passed our mark. The tests of the method as it's run here weren't blind: the calculation, and our rules for which values count, were refined after results on those cases had been seen, though nothing was fitted to them. It usually binds a localised hole less deeply than the study in r²SCAN does."}, "values": {"host_band_gap_eV": 1.66, "stable_charges": [0, -1, -2], "transition_levels": [{"charges": "0/-1", "above_valence_band_eV": 0.57, "below_conduction_band_eV": 1.09, "doubt": "One of its states may have a widely spread carrier, so it is less sure"}, {"charges": "-1/-2", "above_valence_band_eV": 1.18, "below_conduction_band_eV": 0.48}]}}, "DD-RSH-CAM": {"method": {"name": "DD-RSH-CAM supercell at one k-point, with the atoms relaxed from where r²SCAN left them after a search in PBEsol, and corrected for its size, with r²SCAN's changes of energy in a larger supercell of 128 atoms at four k-points", "program": "Our DFT code, after the semilocal runs in VASP 6.6.1, with our own scripts for the search, the relaxations and the size correction", "known_error": "As it's run here, against 16 measured levels of s and p elements on a site (13 in Si or Ge), this method was 0.10 eV off on average, or 10% of the gap (42% at worst), and mostly too high, where guessing mid-gap is 31% off. That passed our mark. It gave no value for 2 more. The tests of the method as it's run here weren't blind: the calculation, and our rules for which values count, were refined after results on those cases had been seen, though nothing was fitted to them. Localised holes have come out over 1 eV too deep, which for Li in MgO is over 150% of the measured depth."}, "values": {"host_band_gap_eV": 1.78, "stable_charges": [1, 0, -1, -2], "transition_levels": [{"charges": "+1/0", "above_valence_band_eV": 0.04, "below_conduction_band_eV": 1.74, "doubt": "One of its states may have a widely spread carrier, so it is less sure"}, {"charges": "0/-1", "above_valence_band_eV": 0.66, "below_conduction_band_eV": 1.12, "doubt": "One of its states may have a widely spread carrier, so it is less sure"}, {"charges": "-1/-2", "above_valence_band_eV": 1.26, "below_conduction_band_eV": 0.52}]}}}, "agreement": "The functionals r²SCAN, HSE06 and DD-RSH-CAM agree that this defect can turn negative (an acceptor level), but not on whether it can also turn positive (a donor level): in r²SCAN and HSE06 it is stable at a charge of 0, −1 and −2; in DD-RSH-CAM at +1, 0, −1 and −2. A level counts here however deep it is, and needn't dope the crystal. In r²SCAN a state at a disputed charge isn't counted, so that difference may not be real. Further charges may be stable in r²SCAN. Of the levels that can be compared, (−1/−2) differs most: r²SCAN, HSE06 and DD-RSH-CAM put it 80%, 71% and 71% of the way up their gaps, and differ by 9% of the gap. Levels that aren't settled in r²SCAN are left out of this comparison, and may differ more. These results aren't independent: the hybrids start from r²SCAN's structures and spins, or from each other's, and try no other charge, and r²SCAN takes HSE06's band edges. At a charge of 0 their spins differ, with a net moment of 2 μB in r²SCAN, 0 μB in HSE06 and 0 μB in DD-RSH-CAM.", "formation_energy_from_the_elements_in_mid_gap": {"about": "The guest comes from its element at 0 K, and any atom that it replaces returns to its own, so no compound limits their chemical potentials. The Fermi level is in the middle of HSE06's gap, and each method has its own lowest charge there. The elements have r²SCAN's structures and magnetic orders in each method, but for weak moments and moves worth under 0.05 eV, and any change that r²SCAN found in a larger supercell is added in each. Unless it's noted otherwise, the r²SCAN and rev-vdW-DF2 values are VASP's, shifted by our DFT code's difference from it on single points in r²SCAN. The HSE06 value comes from the same code and supercells as its levels, with no dispersion forces. The rev-vdW-DF2 value comes from single points in VASP on r²SCAN's structures and spins, at each charge within 0.5 eV of the lowest in r²SCAN. HSE06's and rev-vdW-DF2's formation energies haven't been checked against measurements.", "r²SCAN": {"program": "VASP, shifted towards our DFT code", "charge": -1, "energy_eV": 3.09}, "HSE06": {"program": "our DFT code", "charge": -1, "energy_eV": 3.38, "by_charge_with_fermi_level_at_valence_band_top_eV": {"0": 3.64, "−1": 4.21, "−2": 5.39}}, "rev-vdW-DF2": {"no_value": "In r²SCAN the state in mid-gap has a localised carrier that this functional isn't expected to hold, so it wasn't run."}, "agreement": {"on_the_sign": "they agree", "spread_eV": 0.29, "spread_as_percent_of_the_mean_size": 9}}, "explaining_quantities": {"about": "These are for the first supercell, and the charges that came out stable, except those whose energy is only an estimate. Each functional relaxes from the last one's structure, and stops once it's predicted to gain under 8 meV more (16 in r²SCAN, after its first step), so distances may be a few hundredths of an Å off its own minimum, or still the last one's. One k-point can split bonds that should be equal, by as much as 6% for a soft centre in a narrow gap, and so a splitting of that size doesn't show a real distortion. A guest's move off its site may be false too. Orbitals are Kohn–Sham ones at the supercell's one k-point, which misses the band edges, and count from that functional's own valence-band top with no correction for the cell's charge, so they aren't transition levels. The nearest atoms needn't all be bonded.", "host_band_edges_on_r²SCAN's_structure_with_the_mean_potentials_aligned": {"r²SCAN": {"valence_band_top_eV": 0.0, "conduction_band_bottom_eV": 1.37}, "HSE06": {"valence_band_top_eV": -0.25, "conduction_band_bottom_eV": 1.4}}, "host_static_permittivity_in_r²SCAN_principal_values": [10.5, 10.5, 10.5], "r²SCAN": {"moments_and_shares": "within VASP's atomic spheres", "nearest_atoms_of_the_replaced_atom_Å": {"As": [2.48, 2.48, 2.48, 2.49]}, "by_charge": {"0": {"nearest_atoms_Å": {"As": [2.92, 2.92, 2.95, 3.12], "Al": [3.6, 3.6]}, "guest_off_its_site_Å": 0.75, "largest_move_of_a_host_atom_Å": 0.68, "the_cell's_moment_μB": 2, "moment_on_the_guest_μB": 0.06, "highest_filled_orbital": {"eV": -0.04, "percent_on_the_guest": 3}, "lowest_empty_orbital": {"eV": 0.42, "percent_on_the_guest": 7}}, "-1": {"nearest_atoms_Å": {"As": [2.82, 2.9, 2.91, 2.99]}, "guest_off_its_site_Å": 0.61, "largest_move_of_a_host_atom_Å": 0.91, "percent_of_the_trapped_carrier_on_the_guest": 8}, "-2": {"nearest_atoms_Å": {"As": [2.94, 2.94, 2.96, 2.97], "Al": [3.61, 3.62, 3.67]}, "guest_off_its_site_Å": 0.73, "largest_move_of_a_host_atom_Å": 1.18, "the_cell's_moment_μB": 0, "highest_filled_orbital": {"eV": 0.24, "percent_on_the_guest": 8}, "lowest_empty_orbital": {"eV": 1.86, "percent_on_the_guest": 1}}}}, "HSE06": {"moments_and_shares": "Hirshfeld's and Voronoi's, in our DFT code", "nearest_atoms_of_the_replaced_atom_Å": {"As": [2.48, 2.49, 2.49, 2.49]}, "by_charge": {"0": {"nearest_atoms_Å": {"As": [2.9, 2.9, 3.03, 3.07]}, "guest_off_its_site_Å": 0.9, "largest_move_of_a_host_atom_Å": 0.81, "the_cell's_moment_μB": 0, "highest_filled_orbital": {"eV": -0.1, "percent_on_the_guest": 2}, "lowest_empty_orbital": {"eV": 0.92, "percent_on_the_guest": 6}}, "-1": {"nearest_atoms_Å": {"As": [2.84, 2.91, 2.91, 2.99]}, "guest_off_its_site_Å": 0.63, "largest_move_of_a_host_atom_Å": 0.95, "the_cell's_moment_μB": 1, "moment_on_the_guest_μB": 0.06, "highest_filled_orbital": {"eV": 0.15, "percent_on_the_guest": 5}, "lowest_empty_orbital": {"eV": 0.98, "percent_on_the_guest": 6}}, "-2": {"nearest_atoms_Å": {"As": [2.93, 2.94, 2.95, 2.95], "Al": [3.64, 3.65]}, "guest_off_its_site_Å": 0.69, "largest_move_of_a_host_atom_Å": 1.15, "the_cell's_moment_μB": 0, "highest_filled_orbital": {"eV": 0.19, "percent_on_the_guest": 6}, "lowest_empty_orbital": {"eV": 2.16, "percent_on_the_guest": 1}}}}, "DD-RSH-CAM": {"moments_and_shares": "Hirshfeld's and Voronoi's, in our DFT code", "nearest_atoms_of_the_replaced_atom_Å": {"As": [2.48, 2.49, 2.49, 2.49]}, "by_charge": {"+1": {"nearest_atoms_Å": {"As": [2.96, 2.96, 3.05, 3.07]}, "guest_off_its_site_Å": 0.54, "largest_move_of_a_host_atom_Å": 0.8, "the_cell's_moment_μB": 3, "moment_on_the_guest_μB": 0.16, "highest_filled_orbital": {"eV": -0.19, "percent_on_the_guest": 1}, "lowest_empty_orbital": {"eV": 0.69, "percent_on_the_guest": 5}}, "0": {"nearest_atoms_Å": {"As": [2.89, 2.89, 3.06, 3.09], "Al": [3.6, 3.6]}, "guest_off_its_site_Å": 0.97, "largest_move_of_a_host_atom_Å": 0.83, "the_cell's_moment_μB": 0, "highest_filled_orbital": {"eV": -0.1, "percent_on_the_guest": 2}, "lowest_empty_orbital": {"eV": 1.08, "percent_on_the_guest": 6}}, "-1": {"nearest_atoms_Å": {"As": [2.84, 2.91, 2.91, 2.99]}, "guest_off_its_site_Å": 0.64, "largest_move_of_a_host_atom_Å": 0.96, "the_cell's_moment_μB": 1, "moment_on_the_guest_μB": 0.06, "highest_filled_orbital": {"eV": 0.15, "percent_on_the_guest": 5}, "lowest_empty_orbital": {"eV": 1.14, "percent_on_the_guest": 6}}, "-2": {"nearest_atoms_Å": {"As": [2.93, 2.94, 2.94, 2.94], "Al": [3.63, 3.63, 3.66]}, "guest_off_its_site_Å": 0.71, "largest_move_of_a_host_atom_Å": 1.16, "the_cell's_moment_μB": 0, "highest_filled_orbital": {"eV": 0.18, "percent_on_the_guest": 5}, "lowest_empty_orbital": {"eV": 2.27, "percent_on_the_guest": 1}}}}}, "structure": {"host": {"relaxed_in": "r²SCAN", "relaxed_by": "our DFT code", "cell": {"a": 11.485}, "sites": [["Al", "16e", 0.13, 0.13, 0.13], ["Al", "16e", 0.6246, 0.6246, 0.6246], ["Sb", "4a", 0, 0, 0], ["As", "4b", 0.5, 0.5, 0.5], ["As", "24g", 0.5005, 0.25, 0.25]], "starting_structure": "an ordered model of a disordered alloy, made by putting other elements into a structure from the Materials Project or the Crystallography Open Database and relaxing it with the learned potential PET-OMat"}, "defect_in_r²SCAN": {"supercell_vectors_Å": [[0.0, 11.485, 0.0], [-11.485, 0.0, 0.0], [0.0, 0.0, 11.485]], "the_16_nearest_atoms_from_the_guest_by_charge_Å": {"0": [["As", -1.47, 2.2, 1.23], ["As", 2.21, -1.47, 1.22], ["As", -1.32, -1.33, -2.28], ["As", 1.73, 1.72, -1.94], ["Al", -2.7, 0.44, 2.34], ["Al", 0.44, -2.7, 2.34], ["Al", -2.58, -2.59, -0.62], ["Sb", -1.07, -1.07, 3.69], ["Al", 0.38, 3.32, 2.36], ["Al", 3.32, 0.37, 2.36], ["As", -3.94, -1.09, 0.85], ["As", -1.08, -3.95, 0.85], ["Al", -2.66, 3.26, -0.57], ["Al", 3.26, -2.66, -0.57], ["Al", -2.55, 0.35, -3.5], ["Al", 0.36, -2.55, -3.5]], "-1": [["As", -1.55, 1.79, 1.53], ["As", 2.02, -1.76, 1.12], ["As", -1.14, -1.75, -2.02], ["As", 1.9, 1.3, -1.91], ["Al", -2.67, -0.12, 2.52], ["Al", 0.43, 2.82, 2.57], ["Al", -2.65, 2.75, -0.39], ["Al", -2.47, -3.07, -0.5], ["Al", 0.54, -3.13, 2.39], ["Al", 3.31, -0.25, 2.46], ["Al", -2.47, -0.24, -3.32], ["Al", 3.27, 2.67, -0.49], ["Al", 0.53, 2.61, -3.34], ["Sb", -1.01, -1.61, 3.85], ["As", -3.9, -1.62, 1.0], ["As", 1.84, 1.24, 3.87]], "-2": [["As", 1.72, 1.73, -1.63], ["As", -1.94, -1.94, -1.07], ["As", 1.11, -1.9, 1.99], ["As", -1.9, 1.11, 1.99], ["Al", 2.51, -0.32, -2.58], ["Al", -0.33, 2.52, -2.58], ["Al", 2.57, 2.58, 0.46], ["Al", -0.47, -3.29, -2.4], ["Al", -3.29, -0.46, -2.4], ["Al", 2.41, -3.34, 0.6], ["Al", -3.35, 2.41, 0.6], ["Al", 2.47, -0.46, 3.36], ["Al", -0.47, 2.47, 3.36], ["As", 1.03, -1.85, -3.83], ["As", -1.85, 1.04, -3.83], ["Sb", 3.87, -1.84, -0.96]]}}}, "notes": {"on all the methods": ["Charges from +2 to −2 were calculated, in a supercell of 64 atoms whose images lie 11.5 Å apart. There, at one mean-value k-point, away from Γ, VASP relaxed 118 defect structures with PBEsol, and then, with r²SCAN, the best at each charge that the defect held. A relaxation stops, often at its first step in the second functional, once it is predicted to gain under 4 meV more in the first or 8 meV in the second (16 after its first step), and that gain is counted. One that runs out of steps may have up to 50 meV left. The size correction (after Kumagai and Oba) uses a static permittivity of 10.5. Of the structures in PBEsol, 60 began from random distortions on the reported site, at charges of +2, +1, 0, −1 and −2, and six of these came to no usable end. Where PBEsol left other forms near the best there, the lowest few were relaxed in r²SCAN too. Last, 13 in PBEsol began from the best structure of a nearby charge. That stage found no clearly lower state that is counted. Since the first supercell's size can decide between close structures, three more of them, at a charge of −2, were relaxed in r²SCAN in a larger one too. No clearly lower state came of that. Each of two sites of Al had its own search through the charges. The numbers here are for the site Al2, on which the defect costs least in PBEsol at a charge of −2.", "The levels on the other site are only for information, and are from r²SCAN's energies in the first supercell, counted from HSE06's valence-band top. On Al1 it costs 0.26 eV more in mid-gap, and has (+2/+1) at 0.17 eV; (+1/0) at 0.54 eV; (0/−1) at 1.10 eV; (−1/−2) at 1.20 eV.", "Only the nearest neighbours are listed, so longer bonds may be left out.", "An element's sites are numbered in the order in which the structure lists them.", "Every value leaves out spin–orbit coupling, which in r²SCAN narrows the host's gap by 0.13 eV (9%).", "The host was relaxed with its symmetry kept. On a coarser k-mesh that both codes took, VASP's gap with the supercell's PAW files differs from our DFT code's in HSE06 by +0.020 eV (+1.2%), and in DD-RSH-CAM by +0.085 eV (+4.8%). The conduction-band bottom is set by our DFT code's gap, so depths below it from VASP's cells would change by as much against VASP's own.", "DD-RSH-CAM's share of exact exchange comes from the electronic permittivity in r²SCAN, and wasn't made self-consistent. Fitted to the screening in the random-phase approximation on r²SCAN's bands, its inverse range is 1.18 Å⁻¹.", "The search can still miss a lower structure. In 91 settled defects of a random sample, twelve further random starting structures at each charge that they held lowered the least energy at some Fermi level by over 0.1 eV in 11, in r²SCAN's first supercell. The median of those falls was 0.4 eV (17% of the gap), and the largest 1.9 eV. Counting unstable charges too, 27 of 424 states fell by over 0.1 eV. This record's values include no such further random structures.", "To scale any error here, 0.1 eV is 6% of this crystal's gap in HSE06. The tests and other runs of ours that the methods' notes cite mostly used earlier builds of the programs."], "on r²SCAN": ["Aligned by the mean electrostatic potential, HSE06's valence-band top lies 0.25 eV below r²SCAN's, and its conduction-band bottom 0.03 eV above r²SCAN's, whose gap is 1.37 eV with the supercell's settings. Unless it is said below, a deep level stays put while those edges move, so its depth changes by that edge's shift.", "With r²SCAN, VASP also relaxed the states that are stable or nearly so in a larger supercell, of 128 atoms whose images lie 16.2 Å apart, and corrected them likewise. That changed their energies by +0.11 eV at 0, +0.13 eV at −1, +0.03 eV at −1 with the hole trapped and +0.21 eV at −2. In that cell they and the perfect crystal were last relaxed with four k-points in place of one, which by itself changed their energies by up to 0.02 eV, except that a state with a trapped or a widely spread carrier kept one, and takes that change from a state without it. The results include those changes, while the structures and the relaxation that follows a capture are the first cell's. Any other charge takes the change of the nearest one that was repeated without a trapped carrier. Counting from the valence-band top, the first cell alone gave (0/−1) unsettled at 0.41 eV; (−1/−2) at 1.14 eV. A still larger cell might move (−1/−2) by up to as much again, either way.", "The level (0/−1) isn't settled, since if the localised hole comes out too deep, it comes out too near the valence band. The crossing (0/−2) doesn't depend on that, and lies 0.82 eV above the valence-band top. At the level (−1/−2) the hole is localised on a single As (one with 3 Al and 1 K neighbours). Its energy is taken from the orbital that it empties, in the distorted cell with that orbital filled, since r²SCAN would spread it out, and moves with the valence-band top from r²SCAN to HSE06. At a charge of 0 the hole has a wide orbital made of the band's own states, so that hole's energy is counted from the valence-band top, and moves with it from r²SCAN to HSE06. It isn't clear whether one of its orbitals shifts with a band edge from r²SCAN to HSE06, which leaves its deepest level unsettled.", "At a charge of −2, it has 4 As at 2.94 to 2.97 Å, where Al had 4 As at 2.48 Å, and lies 0.7 Å off the site, and one As atom has moved 1.2 Å away from the defect's site. At a charge of 0, with two unpaired electrons and 59% of the atoms' spin on three As, it has 4 As at 2.92 to 3.12 Å, where Al had 4 As at 2.48 Å, and lies 0.8 Å off the site. At a charge of −1 the defect has the localised hole. 52% of its orbital is on one As, with 8% on one K nearby. The As's 3 bonds to Al, of 2.38 to 2.41 Å, lengthen by between 0.03 and 0.05 Å, and its bond to K, of 2.97 Å, shortens by 0.15 Å. The As moves 0.54 Å relative to those neighbours.", "These energies put the crystal 20 meV per atom above its competing phases of other formulas, which is within the functional's error, so it is taken as level with them, which narrows the chemical potentials' range or fixes them.", "At a charge of −1 the defect can capture an electron from the conduction-band bottom, which frees 0.33 eV. The atoms then move, by 2.5 amu^½ Å in mass-weighted distance, and give 0.20 eV to phonons, so the emission peaks at 0.13 eV. Of that relaxation, 0.04 eV is the correction for the cell's size, mostly for the ions' polarisation beyond it. The motion and its forces are only those within the cell. By the forces that set off that motion, the phonons' mean energy is 34 meV, and so the Huang–Rhys factor is 5.9. That makes the band 0.19 eV wide at half its height in the cold, and 0.25 eV at 300 K. The two states' parabolas cross 0.02 eV up, which is the classical barrier to capture without light. Any error in HSE06's gap passes into these energies. Stiff modes rule the phonons' mean energy, so the Huang–Rhys factor is a lower bound. By these energies so much of what the capture frees goes to phonons that it would hardly give light, so its peak and width are only for information. In our tests of an earlier version of this method in GaN, emission peaks were 0.15 to 0.9 eV too low, or 4 to 26% of its gap. This capture's relaxation rests on one k-point in the first supercell, and has no usable check on more. ", "These further numbers aren't settled. A state at a charge of +1 isn't counted, since this method can't put a further, loosely held hole on the same footing as the trapped first one. If it is counted, then by r²SCAN's own states, at +2, +1, 0, −1 and −2, without the trapped one, (+1/0) lies 0.09 eV above the valence-band top. A carrier in a wide orbital is counted from its band edge there, and moves with it from r²SCAN to HSE06. The energy of so spread a hole depends on the cell. At its one k-point, the perfect crystal's highest filled level lies 0.14 eV below the valence-band top.", "These numbers aren't settled, and are only for information. With the Fermi level at the valence-band top, the formation energy came out at 4.74 eV at a charge of +2. Counted from the valence-band top, the runs put the level (0/−1) at 0.32 eV.", "The supercell's shape and volume were held, and the strain around this K reaches its images, so the formation energies may be too high or too low.", "The chemical potentials rest on energies at 0 K in r²SCAN, by our DFT code, of the elements, the host and any competing phases, each relaxed within its symmetry and searched for lower magnetic states in small cells. Those phases were picked from lists of known and predicted crystals by earlier calculations and learned potentials' estimates, so one may have been missed. Unmeasured cells that seem to be only the host with a little of the guest weren't counted."], "on HSE06": ["Our DFT code then relaxed the perfect cell and eight of the defect's structures in HSE06, on the same lattice. The perfect cell's atoms moved by up to 0.01 Å, which gained 0.00 eV, and the defect's structures were given the same moves beforehand. The valence-band top and the gap of 1.66 eV are HSE06's by our DFT code for the crystal's own cell, whose atoms were relaxed likewise, but on a k-mesh and with its symmetry kept. That widened the gap by 0.01 eV.", "At each structure's end our DFT code searched for a lower electronic state, with the net spin free. The atoms were held in that search, so it can miss a state that is lower only once they have moved. At a charge of 0 the state that counts is that search's, with opposed moments and no net spin, and lies 0.17 eV below the state with no net spin from which the search began, which is part of its gain on relaxing.", "With r²SCAN, VASP also relaxed the states that are stable or nearly so in a larger supercell, of 128 atoms whose images lie 16.2 Å apart, and corrected them likewise. That changed their energies by +0.11 eV at 0, +0.03 eV at −1 and +0.21 eV at −2. In that cell they and the perfect crystal were last relaxed with four k-points in place of one, which by itself changed their energies by up to 0.02 eV, except that a state with a trapped or a widely spread carrier kept one, and takes that change from a state without it. HSE06 wasn't run in that cell, and its energies at those charges are given the same changes. A still larger cell might move a level by up to as much again, either way. Any other charge takes the change of the nearest one that was repeated without a trapped carrier. Where its own hole is spread and not trapped, that state takes the change of the one without it.", "As the Fermi level rises through the gap, the defect's charge goes from 0 to −1, then −2. (0/−1) lies 0.57 eV above the valence-band top and 1.09 eV below the conduction-band bottom. (−1/−2) lies 1.18 eV above the valence-band top and 0.48 eV below the conduction-band bottom. No positive state was found to be stable in the gap (though the crossing (+1/0) lies only 0.04 eV inside the valence band).", "Counting from the valence-band top, the study from r²SCAN's energies, in HSE06's gap of 1.65 eV on r²SCAN's structure, has (0/−1) unsettled at 0.32 eV; (−1/−2) at 1.32 eV. That study's energy at a charge of −1 isn't plain r²SCAN's, whose self-interaction tends to spread a carrier. The trapped hole's energy is taken from its orbital, as calculated in the same structure without that carrier.", "At a charge of −2, it has 4 As at 2.94 Å, where Al had 4 As at 2.49 Å, and lies 0.7 Å off the site, and one As atom has moved 1.1 Å away from the defect's site. At a charge of −1, with one unpaired electron and 52% of the atoms' spin on one As, it has 4 As at 2.84 to 2.99 Å, where Al had 4 As at 2.49 Å, and lies 0.6 Å off the site, and one As atom has moved 1.0 Å away from the defect's site. At a charge of 0, it has 4 As at 2.90 to 3.07 Å, where Al had 4 As at 2.49 Å, and lies 0.9 Å off the site, and 2 As atoms have moved 0.8 Å away from the defect's site.", "The defect's own relaxation in HSE06 gained 0.06 eV at +2, 0.02 eV at +1, 0.20 eV at 0, 0.02 eV at −1 and 0.02 eV at −2. With self-interaction taken out, the study in r²SCAN traps a hole 1.32 eV from the valence-band top, at a charge of −1. Methods can differ by half an eV or more on such a carrier, even on one structure.", "The following capture's numbers are only for information, and aren't settled, since a carrier has a wide orbital, which so small a cell confines. At a charge of 0 the defect can capture an electron from the conduction-band bottom, which frees 1.09 eV. The atoms then move, by 7.3 amu^½ Å in mass-weighted distance, and give 0.14 eV to phonons, so the emission peaks at 0.95 eV. Of that relaxation, 0.02 eV is the correction for the cell's size, mostly for the ions' polarisation beyond it. The motion and its forces are only those within the cell. By the forces that set off that motion, the phonons' mean energy is 32 meV, and so the Huang–Rhys factor is 4.4. That makes the band 0.16 eV wide at half its height in the cold, and 0.21 eV at 300 K. The two states' parabolas cross 1.6 eV up, which is the classical barrier to capture without light. Any error in HSE06's gap passes into these energies.", "The search can miss holes that are trapped on separate anions, and the hybrid was given a further start for them only where its notes say so, on one choice of atoms. So a state with several holes may lie lower than any here, by some tenths of an eV or more, which would move or add levels on the valence band's side.", "This K has no valence electron left to give once the defect's charge is −2, so at 0 the further holes are on the host's atoms."], "on DD-RSH-CAM": ["Our DFT code then relaxed the perfect cell and eight of the defect's structures in DD-RSH-CAM, on the same lattice. The perfect cell's atoms moved by up to 0.01 Å, which gained 0.00 eV, and the defect's structures were given the same moves beforehand. The valence-band top and the gap of 1.78 eV are DD-RSH-CAM's by our DFT code for the crystal's own cell, whose atoms were relaxed likewise, but on a k-mesh and with its symmetry kept. That hardly changed the gap. DD-RSH-CAM's share of exact exchange falls from 100% at short range to 12% at long range, which is the inverse of the crystal's electronic permittivity, and is half way between at 0.4 Å.", "At each structure's end our DFT code searched for a lower electronic state, with the net spin free. The atoms were held in that search, so it can miss a state that is lower only once they have moved. At a charge of 0 the state that counts is that search's, with opposed moments and no net spin, and lies 0.14 eV below the state with no net spin from which the search began, which is part of its gain on relaxing.", "With r²SCAN, VASP also relaxed the states that are stable or nearly so in a larger supercell, of 128 atoms whose images lie 16.2 Å apart, and corrected them likewise. That changed their energies by +0.11 eV at 0, +0.03 eV at −1 and +0.21 eV at −2. In that cell they and the perfect crystal were last relaxed with four k-points in place of one, which by itself changed their energies by up to 0.02 eV, except that a state with a trapped or a widely spread carrier kept one, and takes that change from a state without it. DD-RSH-CAM wasn't run in that cell, and its energies at those charges are given the same changes. A still larger cell might move a level by up to as much again, either way. Any other charge takes the change of the nearest one that was repeated without a trapped carrier. Where its own hole is spread and not trapped, that state takes the change of the one without it.", "As the Fermi level rises through the gap, the defect's charge goes from +1 to 0, then −1, then −2. (+1/0) lies 0.04 eV above the valence-band top and 1.74 eV below the conduction-band bottom. (0/−1) lies 0.66 eV above the valence-band top and 1.12 eV below the conduction-band bottom. (−1/−2) lies 1.26 eV above the valence-band top and 0.52 eV below the conduction-band bottom.", "Counting from the valence-band top, the study from r²SCAN's energies, in HSE06's gap of 1.7 eV, has (0/−1) unsettled at 0.32 eV; (−1/−2) at 1.32 eV. That puts (−1/−2) 0.33 eV below HSE06's conduction-band bottom. That study's energy at a charge of −1 isn't plain r²SCAN's, whose self-interaction tends to spread a carrier. The trapped hole's energy is taken from its orbital, as calculated in the same structure without that carrier.", "At a charge of −2, it has 4 As at 2.94 Å, where Al had 4 As at 2.48 Å, and lies 0.7 Å off the site, and one As atom has moved 1.2 Å away from the defect's site. At a charge of −1, with one unpaired electron and 51% of the atoms' spin on one As, it has 4 As at 2.84 to 2.99 Å, where Al had 4 As at 2.48 Å, and lies 0.6 Å off the site, and one As atom has moved 1.0 Å away from the defect's site. At a charge of 0, it has 4 As at 2.89 to 3.09 Å, where Al had 4 As at 2.48 Å, and lies 1.0 Å off the site, and 2 As atoms have moved 0.8 Å away from the defect's site. At a charge of +1, with three unpaired electrons and 59% of the atoms' spin on four As, it has 4 As at 2.96 to 3.07 Å, where Al had 4 As at 2.48 Å, and lies 0.5 Å off the site, and 2 As atoms have moved 0.7 to 0.8 Å away from the defect's site.", "The defect's own relaxation in DD-RSH-CAM gained 0.04 eV at +2, 0.02 eV at +1, 0.17 eV at 0, 0.02 eV at −1 and 0.02 eV at −2. With self-interaction taken out, the study in r²SCAN traps a hole 1.32 eV from the valence-band top, at a charge of −1. Methods can differ by half an eV or more on such a carrier, even on one structure.", "The following capture's numbers are only for information, and aren't settled, since a carrier has a wide orbital, which so small a cell confines. At a charge of 0 the defect can capture an electron from the conduction-band bottom, which frees 1.12 eV. The atoms then move, by 7.9 amu^½ Å in mass-weighted distance, and give 0.14 eV to phonons, so the emission peaks at 0.99 eV. By the forces that set off that motion, the phonons' mean energy is 32 meV, and so the Huang–Rhys factor is 4.3. That makes the band 0.16 eV wide at half its height in the cold, and 0.21 eV at 300 K. The two states' parabolas cross 1.8 eV up, which is the classical barrier to capture without light. Any error in DD-RSH-CAM's gap passes into these energies.", "The level (+1/0) lies so near the valence-band top that the charge +1 may not be stable.", "The search can miss holes that are trapped on separate anions, and the hybrid was given a further start for them only where its notes say so, on one choice of atoms. So a state with several holes may lie lower than any here, by some tenths of an eV or more, which would move or add levels on the valence band's side.", "This K has no valence electron left to give once the defect's charge is −2, so at 0 the further holes are on the host's atoms."]}, "run_times": ["HSE06 single point, with a search for lower states, in our DFT code, 2 runs (64 atoms): 121 to 493 s each on 8 vCPUs (AMD EPYC, Intel Xeon).", "HSE06 relaxation, with a search for lower states, in our DFT code, 9 runs (64 atoms): 130 to 974 s each on 8 vCPUs (AMD EPYC, Intel Xeon).", "HSE06 band edges of the host in our DFT code (16 atoms): 17 s on 16 vCPUs (AMD EPYC).", "HSE06 relaxation of the host's own cell in our DFT code (16 atoms): 30 s on 8 vCPUs (AMD EPYC).", "HSE06 band edges of the host in our DFT code (16 atoms): 30 s on 8 vCPUs (AMD EPYC).", "DD-RSH-CAM single point, with a search for lower states, in our DFT code, 2 runs (64 atoms): 166 to 394 s each on 8 vCPUs (AMD EPYC, Intel Xeon).", "DD-RSH-CAM relaxation, with a search for lower states, in our DFT code, 9 runs (64 atoms): 114 to 986 s each on 8 vCPUs (AMD EPYC, Intel Xeon).", "DD-RSH-CAM band edges of the host in our DFT code (16 atoms): 21 s on 16 vCPUs (AMD EPYC).", "DD-RSH-CAM relaxation of the host's own cell in our DFT code (16 atoms): 45 s on 8 vCPUs (AMD EPYC).", "HSE06 single point of a reference in our DFT code, 2 runs (1 atoms): 9 to 11 s each on 8 vCPUs (AMD EPYC).", "r²SCAN single point, with a search for lower states, in our DFT code, 4 runs (64 atoms): 60 to 268 s each on 8 vCPUs (Intel Xeon).", "r²SCAN single point of a reference in our DFT code, 2 runs (1 atoms): 2 to 6 s each on 8 vCPUs (AMD EPYC, Intel Xeon)."]}